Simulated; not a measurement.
{"formula": "Y0.667Sc5.333WO12", "space_group": "R-3", "property": "random alloy", "of": {"alloy": "(Y1-xScx)6WO12", "x": 0.889}, "method": {"name": "r²SCAN on a special quasirandom cell of 114 atoms, at 0 K and without the entropy of mixing; the gap is HSE06's without spin–orbit coupling, self-consistent on one k-point, plus what a dense mesh adds in the end members, and with degenerate band edges averaged", "program": "The DFT code, and icet 4.0 for the arrangement"}, "notes": ["A point with no name holds a band edge of an end member, and in the alloy may lie on a valley's slope.", "In our tests two codes' mixing energies differed by up to 1.3 meV per atom, which here would be 0.04 eV in the interaction parameter.", "The cell holds only 4 Y atoms, so it is a rough stand-in for a random alloy, above all for the bowing.", "The distances are means over each shared site's 6 nearest atoms.", "The formation energy is relative to hcp Sc (ferromagnetic in r²SCAN, unlike the real metal; the moments lower that metal by about 40 meV per Sc atom), hcp Y (ferromagnetic in r²SCAN, unlike the real metal; the moments lower that metal by about 40 meV per Y atom), bcc W and O₂ molecules.", "Coordinates of k are in the reciprocal axes of the conventional cell."], "values": {"band_gap_eV": 4.68, "band_gap_with_spin_orbit_eV": 4.6, "gap_type": "indirect", "valence_top_at": "Γ", "conduction_bottom_at": "near k = (0.02, 0.92, 0.04)", "least_direct_gap_eV": 4.84, "gaps_to_the_conduction_edge_at_other_points_eV": {"near k = (0.33, 0.5, 0.05)": 4.73, "near k = (0.53, 0.27, 0.07)": 4.74, "zone-boundary point k = (0, 1, 0.5)": 4.78, "near k = (0.47, −0.4, 0.17)": 4.86}, "bowing_at_this_x_eV": -0.01, "bowing_with_spin_orbit_eV": 0.08, "end_members_gaps_in_this_structure_eV": {"Y6WO12": 4.56, "Sc6WO12": 4.68}, "mixing_energy_meV_per_atom": 7.2, "interaction_parameter_eV_per_shared_site": 0.232, "formation_energy_eV_per_atom": -3.56, "density_g_per_cm3": 5.1, "volume_Å3_per_atom": 11.57, "volume_above_vegards_law_percent": 0.2, "mean_nearest_neighbour_distances_Å": {"Y–O": 2.25, "Sc–O": 2.13}}, "structure": {"cell": {"a": 9.305, "c": 8.798}, "sites": [[{"Y": 0.111, "Sc": 0.889}, "18f", 0.0338, 0.2499, 0.6396], ["W", "3a", 0, 0, 0], ["O", "18f", 0.0249, 0.2176, 0.3953], ["O", "18f", 0.025, 0.184, 0.8807]], "relaxed_in": "r²SCAN", "starting_structure": "one between the relaxed Y6WO12 and Sc6WO12, both begun in the structure of Y6WO12, which is a measured one from the Crystallography Open Database"}, "ground_state": {"method": "r²SCAN", "program": "dft", "energy_above_hull_meV_per_atom": 14}, "notes_on_the_results": {"notes": ["The gap with spin–orbit coupling is HSE06's, less the 0.08 eV that the coupling takes from r²SCAN's gap in this cell.", "The bowing is of the gap from Γ to near k = (0.02, 0.92, 0.04), which is 4.68 eV in Y6WO12 and 4.68 in Sc6WO12.", "Among measured and predicted phases the hull is of Sc6WO12 (R-3), Sc2O3 (Ia-3) and Y2WO6 (P2/c), and lies 7 meV per atom below the end members in this structure, from which the mixing energy is taken.", "The structure is the supercell's average, in Y6WO12's symmetry, and the atoms lie up to 0.17 Å from its sites. A learned potential took the relaxation's first steps, and DFT finished it."], "on_the_method": {"known_error": "In our tests on 35 oxides of early transition metals to which it gave over 4 eV, HSE06's gap was always wider than the measured one, mostly an edge of absorption, by 1.0 eV on average."}}, "run_times": {"this_property": ["r²SCAN single point (19 atoms, 54 k-points, spin-polarised): 3 s on one H100 GPU.", "r²SCAN single point, 2 runs (19 atoms): 7 s (3×3×3 k-mesh) and 14 s (160 k-points) on 4 vCPUs.", "r²SCAN relaxation (19 atoms, 54 k-points, 5 steps): 10 s on 16 vCPUs (AMD EPYC).", "r²SCAN single point with band energies, 2 runs (19 atoms, 54 k-points): 7 s (bands at 63 k-points) and 8 s (bands at 53 k-points) on 16 vCPUs (AMD EPYC).", "r²SCAN single point with band energies (19 atoms, 54 k-points, bands at 15 k-points): 10 s on 4 vCPUs (AMD EPYC).", "r²SCAN+SOC single point with band energies (19 atoms, 3×3×3 k-mesh, bands at 12 k-points): 10 s on 16 vCPUs (AMD EPYC).", "The learned potential PET-MAD, first guess at the structure, which DFT may not use (19 atoms): 11 s on 4 vCPUs (Intel Xeon).", "r²SCAN single point, 4 runs (19 atoms): from 11 s (48 k-points) to 16 s (54 k-points, spin-polarised) on 4 vCPUs (AMD EPYC), summing to 55 s.", "r²SCAN relaxation, 2 runs: 8 s (19 atoms, 54 k-points, 5 steps) and 65 s (114 atoms, 2×2×2 k-mesh, 6 steps) on 16 vCPUs (AMD EPYC).", "r²SCAN single point with band energies, 3 runs: from 8 s (19 atoms, 54 k-points, bands at 49 k-points) to 55 s (114 atoms, 1 k-point, bands at 14 k-points) on 16 vCPUs (AMD EPYC), summing to 73 s.", "r²SCAN single point with band energies, 4 runs (19 atoms): from 6 s (6 k-points, bands at 6 k-points) to 9 s (54 k-points, bands at 15 k-points) on 4 vCPUs (AMD EPYC), summing to 31 s.", "The learned potential PET-MAD, relaxations of the shaken end members, with the choice of their supercell (114 atoms): 44 s on 4 vCPUs (Intel Xeon).", "HSE06 single point with band energies, 4 runs (19 atoms, bands at 6 k-points): from 20 s to 34 s (both of those: 6 k-points) on 16 vCPUs (AMD EPYC), summing to 1.7 min.", "icet and the learned potential PET-MAD, search for a special quasirandom structure, and its relaxation to start DFT from (114 atoms): 95 s on 4 vCPUs (AMD EPYC).", "r²SCAN+SOC single point with band energies, 2 runs: 8 s (19 atoms, 6 k-points, bands at 6 k-points) and 89 s (114 atoms, 1 k-point, bands at 2 k-points) on 16 vCPUs (AMD EPYC).", "r²SCAN+SOC single point with band energies (19 atoms, 6 k-points, bands at 6 k-points): 17 s on 4 vCPUs (AMD EPYC).", "HSE06 single point with unfolded bands (114 atoms, 1 k-point, bands at 6 k-points): 37 min on 16 vCPUs (AMD EPYC).", "Together these used 12 vCPU-hours and 3 s of an H100.", "Of these, the runs added for a random alloy's supercell (methods run: r²SCAN, a learned potential, HSE06, r²SCAN+SOC) used 12 vCPU-hours and 3 s of an H100.", "A calculation may also rest on runs that weren't added for it.", "Its runs, timed or not, include those on its pure end members."]}}